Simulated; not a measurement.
{"formula": "Be2SnSiAs4", "space_group": "I-4", "property": "point defect", "of": {"defect": "As vacancy"}, "method": {"name": "r²SCAN supercell at one k-point, searched from several starting structures in PBEsol, corrected for its size, and set against HSE06's band edges", "program": "VASP 6.6.1, with our DFT code for the band edges and the permittivity, and pydefect 0.10.1 for the correction", "known_error": "Seven anion vacancies' levels were 0.6 eV from measured ones on average; formation energies were 0.5 eV off for Schottky and Frenkel pairs, nearly all in halides, and a like calculation of neutral oxygen vacancies was 0.8 eV off."}, "notes": ["Charges from +3 to −1 were calculated, in a supercell of 48 atoms whose images lie 10.2 Å apart. There, at one mean-value k-point, away from Γ, VASP relaxed twelve defect structures with PBEsol, and then, with r²SCAN, the best at each charge that the defect held. A relaxation stops, often at its first step in the second functional, once it is predicted to gain under 4 meV more in the first or 8 meV in the second, and that gain is counted. One that runs out of steps may have up to 50 meV left. The size correction (after Kumagai and Oba) uses a static permittivity of 12.0 to 12.1 by axis.", "The remaining notes are on the crystal's structure and ground state.", "With spin–orbit coupling a gap in r²SCAN is usually too narrow, so it needn't be nearer the real one than the gap without."], "values": {"host_band_gap_eV": 1.31, "stable_charges": [1, 0, -1], "transition_levels": [{"charges": "+1/0", "above_valence_band_eV": 0.38, "below_conduction_band_eV": 0.94}, {"charges": "0/-1", "above_valence_band_eV": 0.98, "below_conduction_band_eV": 0.33}], "formation_energy_with_fermi_level_at_valence_band_top_eV": {"+1": 1.81, "0": 2.19, "-1": 3.17}, "formation_energy_with_fermi_level_in_mid_gap_eV": 2.19, "growth_for_these_energies": {"favours_the_defect": "most", "chemical_potentials_from_elements_at_0_K_eV": {"As": -0.5}, "in_equilibrium_with": ["the phases into which the crystal would decompose, in its place", "elemental Be", "elemental Sn", "solid BeSnAs₂ from the Materials Project"]}, "opposite_growth": {"chemical_potentials_from_elements_at_0_K_eV": {"As": 0.0}, "in_equilibrium_with": ["the phases into which the crystal would decompose, in its place", "elemental As"], "adds_to_formation_energy_eV": 0.5}, "unpaired_electrons": {"+1": 0, "0": 1, "-1": 0}, "capture_of_a_carrier": {"charge_before": 1, "captures": "electron", "zero_phonon_line_eV": 0.94, "relaxation_energy_eV": 0.21, "mean_phonon_energy_meV": 28, "huang_rhys_factor": 7.5, "classical_barrier_to_nonradiative_capture_eV": 0.64, "emission_peak_if_radiative_eV": 0.73, "emission_width_at_300_K_eV": 0.26}}, "structure": {"cell": {"a": 5.475, "c": 10.974}, "sites": [["Be", "2a", 0, 0, 0], ["Be", "2c", 0, 0.5, 0.25], ["Sn", "2b", 0, 0, 0.5], ["Si", "2d", 0, 0.5, 0.75], ["As", "8g", 0.2164, 0.23, 0.1322]], "relaxed_in": "r²SCAN", "starting_structure": "a calculated one from the Open Quantum Materials Database"}, "ground_state": {"method": "r²SCAN", "program": "our DFT code", "energy_above_hull_meV_per_atom": 14, "magnetic_order": "none"}, "notes_on_the_results": {"notes": ["Aligned by the mean electrostatic potential, HSE06's valence-band top lies 0.21 eV below r²SCAN's, and its conduction-band bottom 0.15 eV above r²SCAN's, whose gap is 0.95 eV with the supercell's settings. These values leave out spin–orbit coupling, which narrows the ground state's gap by 0.10 eV. Unless it is said below, a deep level stays put while those edges move, so its depth changes by that edge's shift.", "At a charge of +1, its 2 nearest Be (at first 2.26 to 2.29 Å away) move about 0.45 Å outwards, its nearest Si (at first 2.38 Å away) moves about 0.05 Å inwards, and its nearest Sn (at first 2.59 Å away) moves about 0.45 Å inwards. At a charge of 0, with one unpaired electron and 50% of the atoms' spin on one Si and one Sn, its 2 nearest Be (at first 2.26 to 2.29 Å away) move about 0.4 Å outwards, its nearest Si (at first 2.38 Å away) moves about 0.05 Å inwards, and its nearest Sn (at first 2.59 Å away) moves about 0.55 Å inwards. At a charge of −1, its 2 nearest Be (at first 2.26 to 2.29 Å away) move by up to 0.4 Å outwards, its nearest Si (at first 2.38 Å away) moves about 0.15 Å inwards, and its nearest Sn (at first 2.59 Å away) moves about 0.6 Å inwards.", "These energies put the crystal 14 meV per atom above its competing phases of other formulas, which is within the functional's error, so it is taken as level with them, which narrows the chemical potentials' range or fixes them.", "At a charge of +1 the defect can capture an electron from the conduction-band bottom, which frees 0.94 eV. The atoms then move, by 3.1 amu^½ Å in mass-weighted distance, and give 0.21 eV to phonons, so the emission peaks at 0.73 eV. Of that relaxation, 0.02 eV is the correction for the cell's size, mostly for the ions' polarisation beyond it. The motion and its forces are only those within the cell. By the forces that set off that motion, the phonons' mean energy is 28 meV, and so the Huang–Rhys factor is 7.5. That makes the band 0.18 eV wide at half its height in the cold, and 0.26 eV at 300 K. The two states' parabolas cross 0.64 eV up, which is the classical barrier to capture without light. Any error in HSE06's gap passes into these energies. Stiff modes rule the phonons' mean energy, so the Huang–Rhys factor is a lower bound. In our tests in GaN, this method's emission peaks were 0.15 to 0.9 eV too low.", "The remaining notes are on the crystal's structure and ground state.", "At its size, the gap in r²SCAN is typically 20 to 40% too narrow, by our tests, and can be under half the real one."]}, "run_times": {"this_property": ["Our DFT code, r²SCAN single point (8 atoms, 75 k-points): 7 s on 4 vCPUs (AMD EPYC).", "Our DFT code, HSE06 single point with band energies (8 atoms, 5×5×5 k-mesh, bands at 4 k-points): 92 s on 16 vCPUs (AMD EPYC).", "Our DFT code, r²SCAN single point with band energies (8 atoms, 128 k-points, bands at 4 k-points): 9 s on 4 vCPUs (AMD EPYC).", "Our DFT code, r²SCAN DFPT Γ-point phonons, permittivity and Born charges with their ground state (8 atoms, 128 k-points, 432-point k-mesh for the density and further k-points of its own for the field's response): 82 s on 16 vCPUs (AMD EPYC).", "pydefect, finite-size charge corrections, 12 runs: 2 to 3 s each on 4 vCPUs (AMD EPYC), summing to 29 s.", "Its runs, timed or not, include those on the perfect crystal, and any on an element, but not those behind its hull of competing phases."]}}